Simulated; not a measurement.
{"formula": "Li2FeGaO4", "space_group": "P2/m", "property": "altermagnetism and spin splitting", "method": {"name": "r²SCAN+U (U = 2.5 eV on Fe)", "program": "dft", "known_error": "Its classing of a given order agreed with a second analysis for all 137 antiferromagnets in our tests, so it is as sure as the calculated order and structure."}, "notes": ["The remaining notes are on the crystal's structure and ground state.", "In our tests on oxides, the gap in r²SCAN with a U missed measured ones by 0.5 eV on average, and was about as often too wide as too narrow.", "r²SCAN+U can choose the wrong magnetic order, or give one to a crystal that really has none."], "values": {"is_altermagnet": false, "largest_spin_moment_within_a_sphere_μB": 4.0}, "structure": {"cell": {"a": 5.092, "b": 2.929, "c": 5.11, "beta": 109.51}, "sites": [["Li", "1a", 0, 0, 0], ["Li", "1e", 0.5, 0.5, 0], ["Fe", "1f", 0, 0.5, 0.5], ["Ga", "1g", 0.5, 0, 0.5], ["O", "2m", 0.2475, 0, 0.7286], ["O", "2n", 0.2626, 0.5, 0.2743]], "relaxed_in": "r²SCAN+U (U = 2.5 eV on Fe)", "starting_structure": "a calculated one, made by putting other elements into a structure from the Materials Project or the Crystallography Open Database and relaxing it with the learned potential PET-OMat"}, "ground_state": {"method": "r²SCAN+U", "program": "dft", "energy_above_hull_meV_per_atom": 39, "magnetic_order": "antiferromagnetic"}, "notes_on_the_results": {"notes": ["In the calculated order, spins are parallel out to 2.93 Å, and opposed in all of the Fe–Fe pairs at 5.09 Å and in none at 5.11 Å. The real crystal's pattern can be another.", "It isn't an altermagnet, since a translation takes one spin's atoms to the other's, which makes the two spins' bands the same at every k-point. None of the orders that were searched is one."]}}